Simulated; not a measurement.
{"formula": "MgBeSn2P4", "space_group": "I-4", "property": "point defect", "of": {"defect": "Mg on Sn's site", "site": ["Sn", "2d", 0, 0.5, 0.75]}, "method": {"name": "HSE06 supercell at one k-point, with the atoms held where r²SCAN left them after a search in PBEsol, and corrected for its size", "program": "VASP 6.6.1, with our DFT code for the band gap and the permittivities, and pydefect 0.10.1 for the correction", "known_error": "This sort of defect wasn't checked systematically, but donors' levels deeper than 0.1 eV were 0.3 eV from measured ones on average, and anion vacancies' 0.5 eV."}, "notes": ["Each charge's spin was chosen at a k-point that splits degenerate levels, and in PBEsol unless another came close there, so a higher one may be the true one. Only the nearest neighbours are listed, so longer bonds may be left out.", "The remaining notes are on the crystal's structure and ground state.", "The gap in r²SCAN is typically 20 to 30% too narrow, by our tests."], "caution": "Some of these results are doubtful; see the notes after them.", "structure": {"cell": {"a": 5.613, "c": 11.34}, "sites": [["Mg", "2a", 0, 0, 0], ["Be", "2c", 0, 0.5, 0.25], ["Sn", "2b", 0, 0, 0.5], ["Sn", "2d", 0, 0.5, 0.75], ["P", "8g", 0.2251, 0.2739, 0.1346]], "relaxed_in": "r²SCAN", "starting_structure": "a calculated one from the Open Quantum Materials Database"}, "values": {"host_band_gap_eV": 1.88, "stable_charges": [0, -1, -2], "transition_levels": [{"charges": "0/-1", "above_valence_band_eV": null, "below_conduction_band_eV": null}, {"charges": "-1/-2", "above_valence_band_eV": null, "below_conduction_band_eV": null}]}, "ground_state": {"method": "r²SCAN", "program": "our DFT code", "energy_above_hull_meV_per_atom": 30, "magnetic_order": "none"}, "notes_on_the_results": {"notes": ["Charges from +2 to −2 were calculated, in a supercell of 48 atoms whose images lie 10.5 Å apart. There, at one mean-value k-point, away from Γ, VASP relaxed 15 defect structures with PBEsol, and then, with r²SCAN, the best at each charge that the defect held. A relaxation stops, often at its first step in the second functional, once it is predicted to gain under 4 meV more in the first or 8 meV in the second, and that gain is counted. One that runs out of steps may have up to 50 meV left. The size correction (after Kumagai and Oba) uses a static permittivity of 11.4 to 11.7 by axis. Of two sites it is on the one that is lowest at a charge of −2, by 0.32 eV in PBEsol. Its other charges were started only there, and on another site its levels may differ.", "VASP then ran HSE06 on five of the defect's structures and on the perfect cell, with the atoms held. Those are the states that were stable in r²SCAN or might become so, and the hybrid hasn't tested any other charge. The valence-band top is the perfect cell's highest level, moved by r²SCAN's step from its k-point to the true top, and the gap of 1.9 eV is HSE06's by our DFT code. These values leave out spin–orbit coupling, which narrows the ground state's gap by 0.02 eV.", "A carrier is widely spread in the hybrid. In so small a cell its exchange with itself and the size correction then make its level too deep, so that isn't settled. In our tests such acceptors came out 0.15 to 0.35 eV deeper than measured.", "As the Fermi level rises through the gap, the defect's charge goes from 0 to −1, then −2. (0/−1) isn't settled, and came out 0.15 eV above the valence-band top and 1.72 eV below the conduction-band bottom. (−1/−2) isn't settled, and came out 0.51 eV above the valence-band top and 1.37 eV below the conduction-band bottom. No positive state was found to be stable in the gap (though the crossing (+1/0) lies only 0.21 eV inside the valence band).", "Counting from the valence-band top, the study from r²SCAN's energies, in the same gap, has (0/−1) not settled; (−1/−2) at 0.33 eV.", "At a charge of −2, it has 4 P at 2.53 Å, where Sn had 4 P at 2.54 Å. At a charge of −1, with one unpaired electron and 53% of the atoms' spin on four P, it has 4 P at 2.52 to 2.57 Å, where Sn had 4 P at 2.54 Å. At a charge of 0, with two unpaired electrons and 57% of the atoms' spin on five P, it has 4 P at 2.54 to 2.58 Å, where Sn had 4 P at 2.54 Å.", "At a charge of 0 and −1 a carrier has a wide orbital, which in so small a cell gains up to 0.12 eV too much by exchange with itself, so it may be bound that much less."]}, "run_times": {"this_property": ["Our DFT code, r²SCAN single point (8 atoms, 4×4×4 k-mesh): 4 s on 4 vCPUs (AMD EPYC).", "Our DFT code, HSE06 single point with band energies (8 atoms, 75 k-points, bands at 3 k-points): 85 s on 16 vCPUs (Intel Xeon).", "Our DFT code, r²SCAN single point with band energies (8 atoms, 5×5×5 k-mesh, bands at 4 k-points): 6 s on 4 vCPUs (Intel Xeon 6975P-C).", "Our DFT code, r²SCAN DFPT Γ-point phonons, permittivity and Born charges with their ground state (8 atoms, 75 k-points, further k-points of its own for the field's response): 62 s on 4 vCPUs (Intel Xeon Platinum 8488C).", "pydefect, finite-size charge corrections, 19 runs: 2 to 4 s each on 4 vCPUs, summing to 50 s.", "Its runs, timed or not, include those on the perfect crystal, and the semilocal search for the defect's structures."]}}